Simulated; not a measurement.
{"formula": "FePd3Zn2", "space_group": "P4/mmm", "property": "relaxed structure and formation energy", "method": {"name": "r²SCAN", "program": "dft", "known_error": "On magnetic metals in our tests, it missed measured formation enthalpies by 0.08 eV per atom and volumes by 2% on average. Its competing phases and elements may have used any of our builds. Put on one zero, their energies agreed within 0.13 meV per atom in nine of ten, but about one magnetic run in fifty ended in another state."}, "notes": ["A learned potential took the relaxation's first steps, and DFT finished it. No distortion of lower symmetry was looked for, except any that an order of spins or orbitals brings, so the crystal may be unstable against one.", "The hull is built from a list of measured and predicted phases of these elements, in the same method. Most of those were relaxed by a learned potential and then loosely by DFT, which in a few left the potential's cell as it was.", "In our tests the cohesive energies of 22 transition metals missed by 0.4 eV per atom on average, and a compound carries its elements' errors in proportion.", "The states at the Fermi level are averaged over about 0.1 eV.", "A label such as Pd1 counts that element's sites, in the structure's order.", "The formation energy is relative to ferromagnetic bcc Fe, fcc Pd (ferromagnetic in r²SCAN, unlike the real metal; the moments lower that metal by about 10 meV per Pd atom) and hcp Zn.", "Our list of phases has no other structure of this formula, so none was compared.", "r²SCAN puts the magnetic metals Cr, Fe and Co too low in energy beside many of their compounds, so one that has been made can seem unstable, most of all where that element is among its competing phases. In our tests, the formation energies of CoSb, Co₂P, Zr₂Co, HfCo₂, FeGe, FeSi and Cr₃Si lay about 0.1 to 0.2 eV per atom above measured ones, but those of Pt's alloys with Cr or Fe (CrPt₃, FePt, FePt₃ and Fe₃Pt) lay about as far below.", "r²SCAN can give a metal moments that are too large, or that the real one lacks, and can choose the wrong order."], "caution": "Some of these results are doubtful; see the notes after them.", "values": {"formation_energy_eV_per_atom": -0.419, "energy_above_hull_meV_per_atom": 22, "cohesive_energy_eV_per_atom": 3.74, "band_gap_eV": 0.0, "states_at_fermi_level_per_eV_per_atom": 0.45, "unenhanced_sommerfeld_coefficient_mJ_per_K2_per_mol_of_atoms": 1.06, "density_g_per_cm3": 10.09, "volume_Å3_per_atom": 13.88, "magnetic_order": "antiferromagnetic", "kind_of_order_is_decided_in_this_method": false, "net_moment_μB_per_formula_unit": 0.0, "dimensions_of_bonding": 3, "is_polar": false, "nearest_neighbours_Å": {"Pd–Zn": 2.64, "Fe–Pd": 2.66}, "neighbours": {"Fe": "8 Pd at 2.66 Å and 4 Fe at 2.83 Å [cuboctahedron]", "Pd1": "8 Zn at 2.64 Å and 4 Pd at 2.83 Å [cuboctahedron]", "Pd2": "4 Zn at 2.64 Å, 4 Fe at 2.66 Å and 4 Pd at 2.83 Å [cuboctahedron]", "Zn": "8 Pd at 2.64 Å and 4 Zn at 2.83 Å [cuboctahedron]"}, "shortest_distances_of_other_pairs_Å": {"Fe–Zn": 3.47}, "lowest_mixture_of_other_formulas": [{"formula": "Pd5Zn3", "space_group": "Pbam", "share_of_atoms": 0.444, "formation_energy_eV_per_atom": -0.512, "structure_is_by_analogy": true}, {"formula": "PdZn", "space_group": "P4/mmm", "share_of_atoms": 0.333, "formation_energy_eV_per_atom": -0.596, "structure_is_from": "the Materials Project"}, {"formula": "Fe3Pd", "space_group": "P4/nmm", "share_of_atoms": 0.222, "formation_energy_eV_per_atom": -0.07, "structure_is_from": "our own calculations"}], "energy_above_that_mixture_meV_per_atom": 22}, "structure": {"cell": {"a": 2.833, "c": 10.378}, "sites": [["Fe", "1a", 0, 0, 0], ["Pd", "1d", 0.5, 0.5, 0.5], ["Pd", "2h", 0.5, 0.5, 0.1689], ["Zn", "2g", 0, 0, 0.3345]], "relaxed_in": "r²SCAN", "before_relaxation": {"source": "a calculated one from the Alexandria database", "space_group": "P4/mmm", "cell": {"a": 2.85, "c": 10.542}, "sites": [["Fe", "1a", 0, 0, 0], ["Pd", "1d", 0.5, 0.5, 0.5], ["Pd", "2h", 0.5, 0.5, 0.1672], ["Zn", "2g", 0, 0, 0.3337]]}}, "notes_on_the_results": {"notes": ["The magnetic order is undecided, since the lowest states are too close to rank with confidence."]}, "run_times": {"relaxation_and_ground_state": ["The learned potential PET-OMat, first guess at the structure, which DFT may not use (6 atoms): 10 s on 4 vCPUs (AMD EPYC).", "r²SCAN single point, 10 runs: from 9 s (6 atoms, 128 k-points, spin-polarised) to 39 s (12 atoms, 256 k-points, spin-polarised, light settings) on 4 vCPUs (AMD EPYC), summing to 4.0 min.", "r²SCAN single point, 5 runs (spin-polarised): from 16 s (12 atoms, 576 k-points) to 39 s (24 atoms, 280 k-points) on 16 vCPUs (AMD EPYC), summing to 2.3 min.", "r²SCAN relaxation, 6 runs (spin-polarised): from 11 s (6 atoms, 486 k-points, 6 steps) to 50 s (24 atoms, 280 k-points, 4 steps) on 16 vCPUs (AMD EPYC), summing to 2.5 min.", "r²SCAN single point with band energies (12 atoms, 576 k-points, bands at 155 k-points, spin-polarised): 28 s on 16 vCPUs (AMD EPYC).", "Together these used 1.7 vCPU-hours."]}}